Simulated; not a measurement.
{"material": "amorphous Ga₀.₆Si₀.₄O₁.₄₆N₀.₁₆ on 4H-SiC", "family": "amorphous insulators on GaN and silicon carbide", "design": {"channel": "4H-SiC", "host": "Ga", "guest": "Si", "share": 0.4, "nitrogen": 0.1}, "what": "one periodic stack of amorphous Ga₀.₆Si₀.₄O₁.₄₆N₀.₁₆ and 4H-SiC(0001), with two interfaces", "formula": "Ga26C120H24N8O73Si137", "method": "Quenched from the melt with the learned potential PET-MAD, and partly relaxed in r²SCAN with the channel's inner planes held. The barriers use this stack's line-up, HSE06 edges for the channel, and dielectric-dependent PBE0 edges for the vibrating glass. The channel is two mirrored halves, whose backs are capped with hydrogen and face each other across a gap.", "check_against_measurements": {"summary": "Barriers for holes were compared with 18 photoemission values from three groups, mostly of simple oxides on GaN. A change of insulator within one group's values was 0.63 eV off, against 1.03 eV for predicting no change, but among the metal oxides alone it was hardly better than predicting no change. Barriers for electrons failed the same check (1.6 eV off, no better than no change), and oxynitrides, the interface's own dipole and the other properties are unchecked.", "properties": {"barrier for holes": {"bar": "missed, with an error in a change of 0.63 eV, where 0.5 was allowed and predicting no change gives 1.03", "least_change_taken_as_resolved": "0.65 eV"}}, "failed": {"barrier for electrons": "an error in a change of 1.63 eV, against a bar of 0.50 and 1.60 for predicting no change"}}, "known_limit": "Against 12 measured cases on GaN and SiC, ten of this method's conduction edges were within about 0.8 eV, as often high as low. MgO's was about 3 eV too low, and that of an oxide of Al and Ti 1.5 eV too high. So a change in the barrier for electrons between insulators was no better than predicting none.", "caveats": ["By our own rule, a cell is partly crystallised if its cations' strongest Bragg peak is over half a perfect crystal's. Glassy ones have 0.15 to 0.4 of it, and some lie between.", "The hybrid's gaps of these glasses can miss those of real films by about 2 eV either way. Silica's is 9.9 eV against a measured 8.9 (Afanas'ev and Stesmans, 2000), and MgO's barriers on GaN are 2.3 eV for holes and 0.1 for electrons, against a measured 1.2 and 2.8 (Supardan and colleagues, 2019)."], "quench_ps": 13.8, "partly_crystallised": false, "strongest_bragg_peak_of_the_cations": 0.219, "barriers_ev": {"electrons": 0.582, "holes": 1.992}, "r2scan_gap_at_one_k_point_ev": 2.55, "largest_force_left_ev_angstrom": 0.052, "structure_from_learned_potential": {"lattice_angstrom": [[9.228, 5.328, 0.0], [-9.228, 5.328, 0.0], [0.0, 0.0, 46.787]], "sites_fractional": [["Si", 0.005, 0.5095, 0.5867], ["Si", 0.1738, 0.8327, 0.5859], ["Si", 0.9974, 0.9964, 0.5869], ["Si", 0.1704, 0.3356, 0.5857], ["Si", 0.3373, 0.6692, 0.5836], ["Si", 0.3337, 0.1691, 0.5855], ["Si", 0.5066, 0.5042, 0.5851], ["Si", 0.6677, 0.8405, 0.5855], ["Si", 0.5001, 0.0049, 0.5863], ["Si", 0.6657, 0.3352, 0.5872], ["Si", 0.8379, 0.6712, 0.5858], ["Si", 0.837, 0.1744, 0.587], ["C", 0.1703, 0.668, 0.5711], ["C", 0.3343, 0.0024, 0.5722], ["C", 0.164, 0.1654, 0.5732], ["C", 0.337, 0.5014, 0.5718], ["C", 0.5015, 0.8387, 0.5719], ["C", 0.5021, 0.3354, 0.5722], ["C", 0.6718, 0.6734, 0.5726], ["C", 0.836, 0.0057, 0.573], ["C", 0.6684, 0.1703, 0.5734], ["C", 0.8331, 0.5014, 0.5735], ["C", 0.0054, 0.835, 0.5727], ["C", 0.0039, 0.3397, 0.5736], ["Si", 0.1669, 0.6666, 0.5314], ["Si", 0.3332, 0.0001, 0.532], ["Si", 0.1656, 0.1659, 0.5323], ["Si", 0.3337, 0.4999, 0.5316], ["Si", 0.5003, 0.8347, 0.5317], ["Si", 0.5006, 0.3335, 0.532], ["Si", 0.6677, 0.668, 0.532], ["Si", 0.8339, 0.0013, 0.5323], ["Si", 0.6668, 0.1673, 0.5324], ["Si", 0.8328, 0.4999, 0.5324], ["Si", 0.0012, 0.8338, 0.5321], ["Si", 0.0006, 0.3346, 0.5325], ["C", 0.1667, 0.5, 0.5186], ["C", 0.3333, 0.8333, 0.5186], ["C", 0.1667, 1.0, 0.5186], ["C", 0.3333, 0.3333, 0.5186], ["C", 0.5, 0.6667, 0.5186], ["C", 0.5, 0.1667, 0.5186], ["C", 0.6667, 0.5, 0.5186], ["C", 0.8333, 0.8333, 0.5186], ["C", 0.6667, 1.0, 0.5186], ["C", 0.8333, 0.3333, 0.5186], ["C", 0.0, 0.6667, 0.5186], ["C", 0.0, 0.1667, 0.5186], ["Si", 0.1667, 0.5, 0.4781], ["Si", 0.3333, 0.8333, 0.4781], ["Si", 0.1667, 1.0, 0.4781], ["Si", 0.3333, 0.3333, 0.4781], ["Si", 0.5, 0.6667, 0.4781], ["Si", 0.5, 0.1667, 0.4781], ["Si", 0.6667, 0.5, 0.4781], ["Si", 0.8333, 0.8333, 0.4781], ["Si", 0.6667, 1.0, 0.4781], ["Si", 0.8333, 0.3333, 0.4781], ["Si", 0.0, 0.6667, 0.4781], ["Si", 0.0, 0.1667, 0.4781], ["C", 0.1667, 0.6667, 0.4646], ["C", 0.3333, 0.0, 0.4646], ["C", 0.1667, 0.1667, 0.4646], ["C", 0.3333, 0.5, 0.4646], ["C", 0.5, 0.8333, 0.4646], ["C", 0.5, 0.3333, 0.4646], ["C", 0.6667, 0.6667, 0.4646], ["C", 0.8333, 0.0, 0.4646], ["C", 0.6667, 0.1667, 0.4646], ["C", 0.8333, 0.5, 0.4646], ["C", 0.0, 0.8333, 0.4646], ["C", 0.0, 0.3333, 0.4646], ["Si", 0.1667, 0.6667, 0.4243], ["Si", 0.3333, 0.0, 0.4243], ["Si", 0.1667, 0.1667, 0.4243], ["Si", 0.3333, 0.5, 0.4243], ["Si", 0.5, 0.8333, 0.4243], ["Si", 0.5, 0.3333, 0.4243], ["Si", 0.6667, 0.6667, 0.4243], ["Si", 0.8333, 0.0, 0.4243], ["Si", 0.6667, 0.1667, 0.4243], ["Si", 0.8333, 0.5, 0.4243], ["Si", 0.0, 0.8333, 0.4243], ["Si", 0.0, 0.3333, 0.4243], ["C", 1.0, 0.5, 0.4109], ["C", 0.1667, 0.8333, 0.4109], ["C", 0.0, 0.0, 0.4109], ["C", 0.1667, 0.3333, 0.4109], ["C", 0.3333, 0.6667, 0.4109], ["C", 0.3333, 0.1667, 0.4109], ["C", 0.5, 0.5, 0.4109], ["C", 0.6667, 0.8333, 0.4109], ["C", 0.5, 1.0, 0.4109], ["C", 0.6667, 0.3333, 0.4109], ["C", 0.8333, 0.6667, 0.4109], ["C", 0.8333, 0.1667, 0.4109], ["Si", 1.0, 0.5, 0.3705], ["Si", 0.1667, 0.8333, 0.3705], ["Si", 0.0, 0.0, 0.3705], ["Si", 0.1667, 0.3333, 0.3705], ["Si", 0.3333, 0.6667, 0.3705], ["Si", 0.3333, 0.1667, 0.3705], ["Si", 0.5, 0.5, 0.3705], ["Si", 0.6667, 0.8333, 0.3705], ["Si", 0.5, 1.0, 0.3705], ["Si", 0.6667, 0.3333, 0.3705], ["Si", 0.8333, 0.6667, 0.3705], ["Si", 0.8333, 0.1667, 0.3705], ["C", 0.1667, 0.6667, 0.357], ["C", 0.3333, 0.0, 0.357], ["C", 0.1667, 0.1667, 0.357], ["C", 0.3333, 0.5, 0.357], ["C", 0.5, 0.8333, 0.357], ["C", 0.5, 0.3333, 0.357], ["C", 0.6667, 0.6667, 0.357], ["C", 0.8333, 0.0, 0.357], ["C", 0.6667, 0.1667, 0.357], ["C", 0.8333, 0.5, 0.357], ["C", 0.0, 0.8333, 0.357], ["C", 0.0, 0.3333, 0.357], ["H", 0.1667, 0.6667, 0.3341], ["H", 0.3333, 0.0, 0.3341], ["H", 0.1667, 0.1667, 0.3341], ["H", 0.3333, 0.5, 0.3341], ["H", 0.5, 0.8333, 0.3341], ["H", 0.5, 0.3333, 0.3341], ["H", 0.6667, 0.6667, 0.3341], ["H", 0.8333, 0.0, 0.3341], ["H", 0.6667, 0.1667, 0.3341], ["H", 0.8333, 0.5, 0.3341], ["H", 0.0, 0.8333, 0.3341], ["H", 0.0, 0.3333, 0.3341], ["Si", 0.9957, 0.4982, 0.9983], ["Si", 0.1652, 0.8376, 0.9979], ["Si", 0.003, 0.0041, 0.0027], ["Si", 0.1661, 0.336, 0.9997], ["Si", 0.3348, 0.6704, 0.0007], ["Si", 0.3327, 0.1695, 0.0012], ["Si", 0.4954, 0.4992, 0.0011], ["Si", 0.6642, 0.8365, 0.9996], ["Si", 0.4997, 0.0036, 0.9995], ["Si", 0.6647, 0.3356, 0.0012], ["Si", 0.8345, 0.6713, 0.0004], ["Si", 0.8365, 0.1678, 0.9989], ["C", 0.1639, 0.6683, 0.0114], ["C", 0.3311, 0.001, 0.013], ["C", 0.168, 0.1723, 0.0144], ["C", 0.3311, 0.5023, 0.0138], ["C", 0.4994, 0.8366, 0.0137], ["C", 0.4991, 0.3348, 0.0144], ["C", 0.6655, 0.6684, 0.0124], ["C", 0.8327, 0.0009, 0.0135], ["C", 0.6691, 0.1694, 0.0125], ["C", 0.8335, 0.5031, 0.013], ["C", 0.0004, 0.835, 0.0137], ["C", 0.0001, 0.3361, 0.0128], ["Si", 0.1659, 0.667, 0.053], ["Si", 0.3326, 0.9996, 0.0535], ["Si", 0.1671, 0.1682, 0.0544], ["Si", 0.3326, 0.5002, 0.0541], ["Si", 0.4999, 0.834, 0.0538], ["Si", 0.4998, 0.3334, 0.0544], ["Si", 0.6666, 0.6672, 0.0536], ["Si", 0.8327, 0.0001, 0.0539], ["Si", 0.6672, 0.1669, 0.0534], ["Si", 0.8338, 0.5006, 0.0538], ["Si", 0.0004, 0.8333, 0.054], ["Si", 0.0, 0.3341, 0.0535], ["C", 0.1667, 0.5, 0.0672], ["C", 0.3333, 0.8333, 0.0672], ["C", 0.1667, 1.0, 0.0672], ["C", 0.3333, 0.3333, 0.0672], ["C", 0.5, 0.6667, 0.0672], ["C", 0.5, 0.1667, 0.0672], ["C", 0.6667, 0.5, 0.0672], ["C", 0.8333, 0.8333, 0.0672], ["C", 0.6667, 1.0, 0.0672], ["C", 0.8333, 0.3333, 0.0672], ["C", 0.0, 0.6667, 0.0672], ["C", 0.0, 0.1667, 0.0672], ["Si", 0.1667, 0.5, 0.1076], ["Si", 0.3333, 0.8333, 0.1076], ["Si", 0.1667, 1.0, 0.1076], ["Si", 0.3333, 0.3333, 0.1076], ["Si", 0.5, 0.6667, 0.1076], ["Si", 0.5, 0.1667, 0.1076], ["Si", 0.6667, 0.5, 0.1076], ["Si", 0.8333, 0.8333, 0.1076], ["Si", 0.6667, 1.0, 0.1076], ["Si", 0.8333, 0.3333, 0.1076], ["Si", 0.0, 0.6667, 0.1076], ["Si", 0.0, 0.1667, 0.1076], ["C", 0.1667, 0.6667, 0.1211], ["C", 0.3333, 0.0, 0.1211], ["C", 0.1667, 0.1667, 0.1211], ["C", 0.3333, 0.5, 0.1211], ["C", 0.5, 0.8333, 0.1211], ["C", 0.5, 0.3333, 0.1211], ["C", 0.6667, 0.6667, 0.1211], ["C", 0.8333, 0.0, 0.1211], ["C", 0.6667, 0.1667, 0.1211], ["C", 0.8333, 0.5, 0.1211], ["C", 0.0, 0.8333, 0.1211], ["C", 0.0, 0.3333, 0.1211], ["Si", 0.1667, 0.6667, 0.1615], ["Si", 0.3333, 0.0, 0.1615], ["Si", 0.1667, 0.1667, 0.1615], ["Si", 0.3333, 0.5, 0.1615], ["Si", 0.5, 0.8333, 0.1615], ["Si", 0.5, 0.3333, 0.1615], ["Si", 0.6667, 0.6667, 0.1615], ["Si", 0.8333, 0.0, 0.1615], ["Si", 0.6667, 0.1667, 0.1615], ["Si", 0.8333, 0.5, 0.1615], ["Si", 0.0, 0.8333, 0.1615], ["Si", 0.0, 0.3333, 0.1615], ["C", 1.0, 0.5, 0.1748], ["C", 0.1667, 0.8333, 0.1748], ["C", 0.0, 0.0, 0.1748], ["C", 0.1667, 0.3333, 0.1748], ["C", 0.3333, 0.6667, 0.1748], ["C", 0.3333, 0.1667, 0.1748], ["C", 0.5, 0.5, 0.1748], ["C", 0.6667, 0.8333, 0.1748], ["C", 0.5, 1.0, 0.1748], ["C", 0.6667, 0.3333, 0.1748], ["C", 0.8333, 0.6667, 0.1748], ["C", 0.8333, 0.1667, 0.1748], ["Si", 1.0, 0.5, 0.2153], ["Si", 0.1667, 0.8333, 0.2153], ["Si", 0.0, 0.0, 0.2153], ["Si", 0.1667, 0.3333, 0.2153], ["Si", 0.3333, 0.6667, 0.2153], ["Si", 0.3333, 0.1667, 0.2153], ["Si", 0.5, 0.5, 0.2153], ["Si", 0.6667, 0.8333, 0.2153], ["Si", 0.5, 1.0, 0.2153], ["Si", 0.6667, 0.3333, 0.2153], ["Si", 0.8333, 0.6667, 0.2153], ["Si", 0.8333, 0.1667, 0.2153], ["C", 0.1667, 0.6667, 0.2287], ["C", 0.3333, 0.0, 0.2287], ["C", 0.1667, 0.1667, 0.2287], ["C", 0.3333, 0.5, 0.2287], ["C", 0.5, 0.8333, 0.2287], ["C", 0.5, 0.3333, 0.2287], ["C", 0.6667, 0.6667, 0.2287], ["C", 0.8333, 0.0, 0.2287], ["C", 0.6667, 0.1667, 0.2287], ["C", 0.8333, 0.5, 0.2287], ["C", 0.0, 0.8333, 0.2287], ["C", 0.0, 0.3333, 0.2287], ["H", 0.1667, 0.6667, 0.2516], ["H", 0.3333, 0.0, 0.2516], ["H", 0.1667, 0.1667, 0.2516], ["H", 0.3333, 0.5, 0.2516], ["H", 0.5, 0.8333, 0.2516], ["H", 0.5, 0.3333, 0.2516], ["H", 0.6667, 0.6667, 0.2516], ["H", 0.8333, 0.0, 0.2516], ["H", 0.6667, 0.1667, 0.2516], ["H", 0.8333, 0.5, 0.2516], ["H", 0.0, 0.8333, 0.2516], ["H", 0.0, 0.3333, 0.2516], ["O", 0.5756, 0.3847, 0.8177], ["O", 0.0099, 0.5377, 0.6209], ["Si", 0.5647, 0.561, 0.9039], ["O", 0.694, 0.7331, 0.8162], ["N", 0.0147, 0.3144, 0.6707], ["Si", 0.2525, 0.1032, 0.7374], ["Ga", 0.1553, 0.4998, 0.684], ["O", 0.8981, 0.2419, 0.8612], ["O", 0.1829, 0.1197, 0.6688], ["O", 0.3705, 0.2615, 0.7232], ["Ga", 0.8063, 0.5033, 0.9448], ["N", 0.551, 0.3282, 0.6782], ["O", 0.6486, 0.2836, 0.8629], ["N", 0.0911, 0.259, 0.8008], ["Ga", 0.7333, 0.4063, 0.6596], ["Si", 0.0138, 0.2109, 0.8766], ["Ga", 0.56, 0.2865, 0.72], ["Ga", 0.7498, 0.4749, 0.8767], ["O", 0.8557, 0.1675, 0.9644], ["O", 0.3322, 0.1736, 0.6199], ["O", 0.1924, 0.3484, 0.6207], ["O", 0.6529, 0.8374, 0.9651], ["O", 0.5773, 0.0259, 0.7703], ["O", 0.1752, 0.3131, 0.8656], ["O", 0.3499, 0.6702, 0.6192], ["O", 0.0054, 0.2538, 0.9121], ["Ga", 0.2856, 0.0299, 0.9368], ["O", 0.7285, 0.7606, 0.7578], ["Si", 0.6873, 0.8712, 0.931], ["O", 0.1925, 0.6718, 0.6636], ["O", 0.1797, 0.561, 0.7196], ["O", 0.1975, 0.0934, 0.8123], ["Si", 0.8547, 0.1995, 0.6566], ["O", 0.6613, 0.3333, 0.7549], ["Ga", 0.4636, 0.1817, 0.6447], ["O", 0.9735, 0.9696, 0.622], ["Si", 0.2979, 0.6497, 0.7436], ["O", 0.6594, 0.3506, 0.9661], ["O", 0.6622, 0.8558, 0.6199], ["Si", 0.0488, 0.6637, 0.6475], ["O", 0.8115, 0.0362, 0.6657], ["Ga", 0.3631, 0.518, 0.6361], ["O", 0.9995, 0.4778, 0.8079], ["Si", 0.8006, 0.7785, 0.7895], ["Ga", 0.2453, 0.7424, 0.9397], ["Ga", 0.9969, 0.6479, 0.8165], ["O", 0.9039, 0.2823, 0.7581], ["O", 0.3883, 0.5252, 0.8288], ["O", 0.4188, 0.0882, 0.831], ["N", 0.5243, 0.857, 0.6684], ["O", 0.1549, 0.0696, 0.9179], ["Si", 0.0736, 0.9725, 0.8888], ["O", 0.8439, 0.1937, 0.6216], ["O", 0.847, 0.6774, 0.9641], ["Si", 0.5768, 0.6229, 0.7456], ["Si", 0.4453, 0.9875, 0.7494], ["O", 0.3414, 0.9008, 0.9164], ["O", 0.3379, 0.6659, 0.9651], ["O", 0.5297, 0.0875, 0.7193], ["O", 0.3387, 0.8207, 0.7428], ["Ga", 0.1501, 0.2617, 0.6596], ["O", 0.1631, 0.335, 0.9638], ["O", 0.3978, 0.4416, 0.9148], ["O", 0.7067, 0.24, 0.8125], ["O", 0.8544, 0.6846, 0.621], ["Ga", 0.5323, 0.0437, 0.9265], ["Si", 0.9108, 0.8248, 0.6432], ["Ga", 0.5686, 0.5695, 0.8355], ["Ga", 0.8752, 0.3561, 0.8362], ["O", 0.7655, 0.7876, 0.6616], ["O", 0.4703, 0.4815, 0.9664], ["O", 0.1864, 0.8105, 0.6205], ["O", 0.1877, 0.9885, 0.8644], ["O", 0.8605, 0.9354, 0.9286], ["O", 0.7144, 0.2103, 0.6696], ["Si", 0.0824, 0.1023, 0.7902], ["Ga", 0.0037, 0.4226, 0.9232], ["O", 0.3529, 0.0011, 0.6681], ["O", 0.9769, 0.0427, 0.8769], ["O", 0.9712, 0.4881, 0.9623], ["O", 0.8623, 0.4593, 0.9103], ["N", 0.3127, 0.4528, 0.6734], ["O", 0.6499, 0.4981, 0.9242], ["Ga", 0.3131, 0.4972, 0.9431], ["O", 0.6488, 0.3265, 0.6229], ["N", 0.1576, 0.8421, 0.96], ["O", 0.1566, 0.8263, 0.8197], ["O", 0.8966, 0.5363, 0.8496], ["Ga", 0.5552, 0.0275, 0.6844], ["O", 0.5131, 0.5131, 0.6198], ["Si", 0.1838, 0.9749, 0.6779], ["O", 0.1839, 0.978, 0.7128], ["Ga", 0.4519, 0.4293, 0.6926], ["O", 0.4731, 0.1791, 0.9216], ["O", 0.1338, 0.1127, 0.7568], ["O", 0.0246, 0.0118, 0.968], ["Ga", 0.0644, 0.3946, 0.7791], ["O", 0.5989, 0.5481, 0.7167], ["O", 0.2275, 0.568, 0.7729], ["Ga", 0.3624, 0.8281, 0.6434], ["Si", 0.2384, 0.9917, 0.8314], ["O", 0.8492, 0.6443, 0.7907], ["O", 0.351, 0.0636, 0.7583], ["O", 0.6609, 0.9932, 0.9169], ["Ga", 0.9814, 0.8484, 0.9418], ["O", 0.5908, 0.7171, 0.9149], ["O", 0.3389, 0.1804, 0.9661], ["O", 0.4872, 0.0081, 0.6214], ["O", 0.9339, 0.943, 0.7928], ["Ga", 0.729, 0.2084, 0.7723], ["Ga", 0.2288, 0.3581, 0.8285], ["Ga", 0.9835, 0.1306, 0.9434], ["O", 0.4928, 0.0029, 0.9654], ["Ga", 0.49, 0.3364, 0.9433], ["O", 0.5273, 0.5044, 0.7708], ["Ga", 0.6606, 0.4602, 0.7822], ["Si", 0.6828, 0.8793, 0.6543], ["N", 0.6301, 0.5561, 0.872], ["Si", 0.5726, 0.2394, 0.8319], ["O", 0.1941, 0.5635, 0.9216], ["O", 0.4561, 0.6653, 0.7378], ["O", 0.9097, 0.5446, 0.6678], ["O", 0.9911, 0.81, 0.9031], ["N", 0.0459, 0.8233, 0.6622]]}, "structure_after_r2scan": {"lattice_angstrom": [[9.228, 5.328, 0.0], [-9.228, 5.328, 0.0], [0.0, 0.0, 46.787]], "sites_fractional": [["Si", 0.0024, 0.5074, 0.5867], ["Si", 0.1764, 0.8319, 0.5858], ["Si", 0.9952, 0.9912, 0.5869], ["Si", 0.168, 0.3317, 0.5853], ["Si", 0.3346, 0.6645, 0.5838], ["Si", 0.3319, 0.1665, 0.5855], ["Si", 0.5052, 0.5013, 0.585], ["Si", 0.6656, 0.8361, 0.5851], ["Si", 0.4997, 0.0035, 0.5861], ["Si", 0.6648, 0.3321, 0.5867], ["Si", 0.8352, 0.667, 0.585], ["Si", 0.8354, 0.17, 0.5867], ["C", 0.1687, 0.6648, 0.5712], ["C", 0.335, 0.0022, 0.5718], ["C", 0.1619, 0.1618, 0.5732], ["C", 0.3353, 0.4981, 0.5717], ["C", 0.4991, 0.8354, 0.5722], ["C", 0.5008, 0.3329, 0.5722], ["C", 0.6697, 0.6703, 0.5721], ["C", 0.8346, 0.002, 0.573], ["C", 0.6684, 0.1677, 0.5731], ["C", 0.8317, 0.4985, 0.573], ["C", 0.005, 0.8317, 0.5728], ["C", 0.002, 0.3372, 0.5738], ["Si", 0.1667, 0.666, 0.5316], ["Si", 0.3335, 0.0003, 0.5319], ["Si", 0.1651, 0.165, 0.5323], ["Si", 0.3334, 0.4994, 0.5316], ["Si", 0.4996, 0.8342, 0.5319], ["Si", 0.5004, 0.3331, 0.532], ["Si", 0.6673, 0.6673, 0.5319], ["Si", 0.8338, 0.0007, 0.5323], ["Si", 0.6667, 0.1667, 0.5324], ["Si", 0.8326, 0.4992, 0.5323], ["Si", 0.0015, 0.8334, 0.5322], ["Si", 0.0003, 0.3344, 0.5326], ["C", 0.1667, 0.5, 0.5186], ["C", 0.3333, 0.8333, 0.5186], ["C", 0.1667, 1.0, 0.5186], ["C", 0.3333, 0.3333, 0.5186], ["C", 0.5, 0.6667, 0.5186], ["C", 0.5, 0.1667, 0.5186], ["C", 0.6667, 0.5, 0.5186], ["C", 0.8333, 0.8333, 0.5186], ["C", 0.6667, 1.0, 0.5186], ["C", 0.8333, 0.3333, 0.5186], ["C", 0.0, 0.6667, 0.5186], ["C", 0.0, 0.1667, 0.5186], ["Si", 0.1667, 0.5, 0.4781], ["Si", 0.3333, 0.8333, 0.4781], ["Si", 0.1667, 1.0, 0.4781], ["Si", 0.3333, 0.3333, 0.4781], ["Si", 0.5, 0.6667, 0.4781], ["Si", 0.5, 0.1667, 0.4781], ["Si", 0.6667, 0.5, 0.4781], ["Si", 0.8333, 0.8333, 0.4781], ["Si", 0.6667, 1.0, 0.4781], ["Si", 0.8333, 0.3333, 0.4781], ["Si", 0.0, 0.6667, 0.4781], ["Si", 0.0, 0.1667, 0.4781], ["C", 0.1667, 0.6667, 0.4646], ["C", 0.3333, 0.0, 0.4646], ["C", 0.1667, 0.1667, 0.4646], ["C", 0.3333, 0.5, 0.4646], ["C", 0.5, 0.8333, 0.4646], ["C", 0.5, 0.3333, 0.4646], ["C", 0.6667, 0.6667, 0.4646], ["C", 0.8333, 0.0, 0.4646], ["C", 0.6667, 0.1667, 0.4646], ["C", 0.8333, 0.5, 0.4646], ["C", 0.0, 0.8333, 0.4646], ["C", 0.0, 0.3333, 0.4646], ["Si", 0.1667, 0.6667, 0.4243], ["Si", 0.3333, 0.0, 0.4243], ["Si", 0.1667, 0.1667, 0.4243], ["Si", 0.3333, 0.5, 0.4243], ["Si", 0.5, 0.8333, 0.4243], ["Si", 0.5, 0.3333, 0.4243], ["Si", 0.6667, 0.6667, 0.4243], ["Si", 0.8333, 0.0, 0.4243], ["Si", 0.6667, 0.1667, 0.4243], ["Si", 0.8333, 0.5, 0.4243], ["Si", 0.0, 0.8333, 0.4243], ["Si", 0.0, 0.3333, 0.4243], ["C", 1.0, 0.5, 0.4109], ["C", 0.1667, 0.8333, 0.4109], ["C", 0.0, 0.0, 0.4109], ["C", 0.1667, 0.3333, 0.4109], ["C", 0.3333, 0.6667, 0.4109], ["C", 0.3333, 0.1667, 0.4109], ["C", 0.5, 0.5, 0.4109], ["C", 0.6667, 0.8333, 0.4109], ["C", 0.5, 1.0, 0.4109], ["C", 0.6667, 0.3333, 0.4109], ["C", 0.8333, 0.6667, 0.4109], ["C", 0.8333, 0.1667, 0.4109], ["Si", 1.0, 0.5, 0.3705], ["Si", 0.1667, 0.8333, 0.3705], ["Si", 0.0, 0.0, 0.3705], ["Si", 0.1667, 0.3333, 0.3705], ["Si", 0.3333, 0.6667, 0.3705], ["Si", 0.3333, 0.1667, 0.3705], ["Si", 0.5, 0.5, 0.3705], ["Si", 0.6667, 0.8333, 0.3705], ["Si", 0.5, 1.0, 0.3705], ["Si", 0.6667, 0.3333, 0.3705], ["Si", 0.8333, 0.6667, 0.3705], ["Si", 0.8333, 0.1667, 0.3705], ["C", 0.1667, 0.6667, 0.357], ["C", 0.3333, 0.0, 0.357], ["C", 0.1667, 0.1667, 0.357], ["C", 0.3333, 0.5, 0.357], ["C", 0.5, 0.8333, 0.357], ["C", 0.5, 0.3333, 0.357], ["C", 0.6667, 0.6667, 0.357], ["C", 0.8333, 0.0, 0.357], ["C", 0.6667, 0.1667, 0.357], ["C", 0.8333, 0.5, 0.357], ["C", 0.0, 0.8333, 0.357], ["C", 0.0, 0.3333, 0.357], ["H", 0.1667, 0.6667, 0.3341], ["H", 0.3333, 0.0, 0.3341], ["H", 0.1667, 0.1667, 0.3341], ["H", 0.3333, 0.5, 0.3341], ["H", 0.5, 0.8333, 0.3341], ["H", 0.5, 0.3333, 0.3341], ["H", 0.6667, 0.6667, 0.3341], ["H", 0.8333, 0.0, 0.3341], ["H", 0.6667, 0.1667, 0.3341], ["H", 0.8333, 0.5, 0.3341], ["H", 0.0, 0.8333, 0.3341], ["H", 0.0, 0.3333, 0.3341], ["Si", 0.9948, 0.4949, 0.9986], ["Si", 0.1647, 0.8335, 0.9979], ["Si", 0.0023, 0.0009, 0.0025], ["Si", 0.165, 0.3331, 0.9997], ["Si", 0.3343, 0.6668, 0.0004], ["Si", 0.3317, 0.1662, 0.001], ["Si", 0.4945, 0.4958, 0.0009], ["Si", 0.6628, 0.8321, 0.9994], ["Si", 0.4992, 0.0007, 0.9994], ["Si", 0.664, 0.3325, 0.0014], ["Si", 0.8334, 0.6674, 0.0004], ["Si", 0.835, 0.1651, 0.9989], ["C", 0.1638, 0.6649, 0.0115], ["C", 0.3307, 0.9983, 0.013], ["C", 0.1671, 0.1693, 0.0143], ["C", 0.3308, 0.4997, 0.0138], ["C", 0.4989, 0.8338, 0.0135], ["C", 0.4981, 0.3318, 0.0144], ["C", 0.6647, 0.6652, 0.0124], ["C", 0.8316, 0.9977, 0.0132], ["C", 0.668, 0.1666, 0.0127], ["C", 0.8327, 0.5002, 0.0133], ["C", 0.9997, 0.8321, 0.0136], ["C", 0.9989, 0.333, 0.0129], ["Si", 0.1659, 0.6663, 0.053], ["Si", 0.3324, 0.9992, 0.0535], ["Si", 0.1671, 0.1678, 0.0542], ["Si", 0.3325, 0.4998, 0.054], ["Si", 0.4998, 0.8335, 0.0537], ["Si", 0.4995, 0.3328, 0.0543], ["Si", 0.6664, 0.6665, 0.0535], ["Si", 0.8324, 0.9995, 0.0537], ["Si", 0.6671, 0.1664, 0.0534], ["Si", 0.8336, 0.5001, 0.0538], ["Si", 0.0003, 0.8329, 0.0539], ["Si", 0.9998, 0.3335, 0.0535], ["C", 0.1667, 0.5, 0.0672], ["C", 0.3333, 0.8333, 0.0672], ["C", 0.1667, 1.0, 0.0672], ["C", 0.3333, 0.3333, 0.0672], ["C", 0.5, 0.6667, 0.0672], ["C", 0.5, 0.1667, 0.0672], ["C", 0.6667, 0.5, 0.0672], ["C", 0.8333, 0.8333, 0.0672], ["C", 0.6667, 1.0, 0.0672], ["C", 0.8333, 0.3333, 0.0672], ["C", 0.0, 0.6667, 0.0672], ["C", 0.0, 0.1667, 0.0672], ["Si", 0.1667, 0.5, 0.1076], ["Si", 0.3333, 0.8333, 0.1076], ["Si", 0.1667, 1.0, 0.1076], ["Si", 0.3333, 0.3333, 0.1076], ["Si", 0.5, 0.6667, 0.1076], ["Si", 0.5, 0.1667, 0.1076], ["Si", 0.6667, 0.5, 0.1076], ["Si", 0.8333, 0.8333, 0.1076], ["Si", 0.6667, 1.0, 0.1076], ["Si", 0.8333, 0.3333, 0.1076], ["Si", 0.0, 0.6667, 0.1076], ["Si", 0.0, 0.1667, 0.1076], ["C", 0.1667, 0.6667, 0.1211], ["C", 0.3333, 0.0, 0.1211], ["C", 0.1667, 0.1667, 0.1211], ["C", 0.3333, 0.5, 0.1211], ["C", 0.5, 0.8333, 0.1211], ["C", 0.5, 0.3333, 0.1211], ["C", 0.6667, 0.6667, 0.1211], ["C", 0.8333, 0.0, 0.1211], ["C", 0.6667, 0.1667, 0.1211], ["C", 0.8333, 0.5, 0.1211], ["C", 0.0, 0.8333, 0.1211], ["C", 0.0, 0.3333, 0.1211], ["Si", 0.1667, 0.6667, 0.1615], ["Si", 0.3333, 0.0, 0.1615], ["Si", 0.1667, 0.1667, 0.1615], ["Si", 0.3333, 0.5, 0.1615], ["Si", 0.5, 0.8333, 0.1615], ["Si", 0.5, 0.3333, 0.1615], ["Si", 0.6667, 0.6667, 0.1615], ["Si", 0.8333, 0.0, 0.1615], ["Si", 0.6667, 0.1667, 0.1615], ["Si", 0.8333, 0.5, 0.1615], ["Si", 0.0, 0.8333, 0.1615], ["Si", 0.0, 0.3333, 0.1615], ["C", 1.0, 0.5, 0.1748], ["C", 0.1667, 0.8333, 0.1748], ["C", 0.0, 0.0, 0.1748], ["C", 0.1667, 0.3333, 0.1748], ["C", 0.3333, 0.6667, 0.1748], ["C", 0.3333, 0.1667, 0.1748], ["C", 0.5, 0.5, 0.1748], ["C", 0.6667, 0.8333, 0.1748], ["C", 0.5, 1.0, 0.1748], ["C", 0.6667, 0.3333, 0.1748], ["C", 0.8333, 0.6667, 0.1748], ["C", 0.8333, 0.1667, 0.1748], ["Si", 1.0, 0.5, 0.2153], ["Si", 0.1667, 0.8333, 0.2153], ["Si", 0.0, 0.0, 0.2153], ["Si", 0.1667, 0.3333, 0.2153], ["Si", 0.3333, 0.6667, 0.2153], ["Si", 0.3333, 0.1667, 0.2153], ["Si", 0.5, 0.5, 0.2153], ["Si", 0.6667, 0.8333, 0.2153], ["Si", 0.5, 1.0, 0.2153], ["Si", 0.6667, 0.3333, 0.2153], ["Si", 0.8333, 0.6667, 0.2153], ["Si", 0.8333, 0.1667, 0.2153], ["C", 0.1667, 0.6667, 0.2287], ["C", 0.3333, 0.0, 0.2287], ["C", 0.1667, 0.1667, 0.2287], ["C", 0.3333, 0.5, 0.2287], ["C", 0.5, 0.8333, 0.2287], ["C", 0.5, 0.3333, 0.2287], ["C", 0.6667, 0.6667, 0.2287], ["C", 0.8333, 0.0, 0.2287], ["C", 0.6667, 0.1667, 0.2287], ["C", 0.8333, 0.5, 0.2287], ["C", 0.0, 0.8333, 0.2287], ["C", 0.0, 0.3333, 0.2287], ["H", 0.1667, 0.6667, 0.2516], ["H", 0.3333, 0.0, 0.2516], ["H", 0.1667, 0.1667, 0.2516], ["H", 0.3333, 0.5, 0.2516], ["H", 0.5, 0.8333, 0.2516], ["H", 0.5, 0.3333, 0.2516], ["H", 0.6667, 0.6667, 0.2516], ["H", 0.8333, 0.0, 0.2516], ["H", 0.6667, 0.1667, 0.2516], ["H", 0.8333, 0.5, 0.2516], ["H", 0.0, 0.8333, 0.2516], ["H", 0.0, 0.3333, 0.2516], ["O", 0.5655, 0.3505, 0.8191], ["O", 0.0033, 0.5352, 0.6211], ["Si", 0.5624, 0.5458, 0.9037], ["O", 0.683, 0.6949, 0.8154], ["N", 0.0102, 0.2936, 0.6701], ["Si", 0.2412, 0.0651, 0.7373], ["Ga", 0.1502, 0.4751, 0.684], ["O", 0.8917, 0.2115, 0.8614], ["O", 0.1688, 0.0943, 0.6693], ["O", 0.3567, 0.224, 0.7234], ["Ga", 0.8067, 0.4963, 0.9448], ["N", 0.5342, 0.293, 0.6774], ["O", 0.6432, 0.2537, 0.8638], ["N", 0.0834, 0.2228, 0.8005], ["Ga", 0.7174, 0.3797, 0.6596], ["Si", 0.0089, 0.1849, 0.8772], ["Ga", 0.5526, 0.268, 0.7208], ["Ga", 0.7425, 0.4471, 0.8772], ["O", 0.8518, 0.1639, 0.9642], ["O", 0.3282, 0.1683, 0.6201], ["O", 0.189, 0.3396, 0.6204], ["O", 0.6487, 0.8261, 0.9648], ["O", 0.5719, 0.9962, 0.7702], ["O", 0.1699, 0.2849, 0.8659], ["O", 0.3432, 0.6581, 0.6194], ["O", 0.0028, 0.2355, 0.9123], ["Ga", 0.2882, 0.019, 0.9372], ["O", 0.7194, 0.7144, 0.7572], ["Si", 0.6831, 0.8561, 0.9306], ["O", 0.18, 0.6487, 0.6646], ["O", 0.1723, 0.531, 0.7198], ["O", 0.1879, 0.0552, 0.8121], ["Si", 0.849, 0.1821, 0.6563], ["O", 0.6534, 0.3016, 0.7558], ["Ga", 0.4557, 0.1536, 0.6427], ["O", 0.9692, 0.9589, 0.6221], ["Si", 0.2942, 0.6152, 0.7434], ["O", 0.659, 0.3451, 0.9663], ["O", 0.6589, 0.8454, 0.6195], ["Si", 0.0304, 0.6344, 0.6507], ["O", 0.8024, 0.0184, 0.6654], ["Ga", 0.3589, 0.5064, 0.6361], ["O", 0.9943, 0.4438, 0.8086], ["Si", 0.7926, 0.7397, 0.7892], ["Ga", 0.2394, 0.7291, 0.9396], ["Ga", 0.9921, 0.6138, 0.8171], ["O", 0.8974, 0.253, 0.7584], ["O", 0.3778, 0.4892, 0.8282], ["O", 0.4113, 0.055, 0.8319], ["N", 0.5143, 0.8397, 0.6672], ["O", 0.1509, 0.0426, 0.9174], ["Si", 0.0664, 0.9441, 0.8888], ["O", 0.8404, 0.1821, 0.6215], ["O", 0.8467, 0.6706, 0.9643], ["Si", 0.5655, 0.5759, 0.746], ["Si", 0.441, 0.9569, 0.7489], ["O", 0.3414, 0.8879, 0.9168], ["O", 0.3366, 0.6592, 0.9648], ["O", 0.5223, 0.0629, 0.7195], ["O", 0.3449, 0.7885, 0.7421], ["Ga", 0.144, 0.24, 0.6577], ["O", 0.1611, 0.332, 0.964], ["O", 0.3952, 0.4296, 0.9149], ["O", 0.6984, 0.2089, 0.813], ["O", 0.8416, 0.6722, 0.6201], ["Ga", 0.5318, 0.0324, 0.9263], ["Si", 0.9023, 0.8095, 0.6423], ["Ga", 0.5575, 0.535, 0.8356], ["Ga", 0.8665, 0.3244, 0.8368], ["O", 0.7584, 0.7723, 0.6614], ["O", 0.4676, 0.4737, 0.9664], ["O", 0.2022, 0.8176, 0.6196], ["O", 0.1762, 0.9534, 0.8642], ["O", 0.8565, 0.9212, 0.9288], ["O", 0.7085, 0.1919, 0.6694], ["Si", 0.0729, 0.0649, 0.7902], ["Ga", 0.9993, 0.4045, 0.9244], ["O", 0.3412, 0.9765, 0.6677], ["O", 0.9715, 0.0167, 0.8772], ["O", 0.9701, 0.4826, 0.9626], ["O", 0.8548, 0.4361, 0.911], ["N", 0.3065, 0.4291, 0.6728], ["O", 0.649, 0.4886, 0.9248], ["Ga", 0.3123, 0.4879, 0.9433], ["O", 0.6471, 0.3184, 0.6223], ["N", 0.1571, 0.8342, 0.96], ["O", 0.1523, 0.7912, 0.82], ["O", 0.8879, 0.5046, 0.8498], ["Ga", 0.5491, 0.009, 0.6842], ["O", 0.5111, 0.5084, 0.6197], ["Si", 0.1738, 0.9504, 0.6773], ["O", 0.1708, 0.9435, 0.7122], ["Ga", 0.4348, 0.3899, 0.6916], ["O", 0.4735, 0.1692, 0.9217], ["O", 0.1223, 0.0734, 0.7568], ["O", 0.024, 0.007, 0.9678], ["Ga", 0.0589, 0.3616, 0.7793], ["O", 0.5846, 0.4909, 0.718], ["O", 0.2234, 0.5346, 0.7729], ["Ga", 0.35, 0.8136, 0.6431], ["Si", 0.2309, 0.9567, 0.8316], ["O", 0.8421, 0.6071, 0.7914], ["O", 0.3366, 0.0209, 0.7581], ["O", 0.6588, 0.9799, 0.9168], ["Ga", 0.9835, 0.8405, 0.9422], ["O", 0.5896, 0.7039, 0.914], ["O", 0.3364, 0.1728, 0.9658], ["O", 0.4903, 0.009, 0.6216], ["O", 0.9239, 0.9049, 0.7924], ["Ga", 0.7221, 0.1787, 0.7724], ["Ga", 0.2189, 0.3215, 0.8284], ["Ga", 0.9691, 0.1139, 0.9438], ["O", 0.4927, 0.9997, 0.9653], ["Ga", 0.4901, 0.3267, 0.9438], ["O", 0.5151, 0.4623, 0.772], ["Ga", 0.6532, 0.4248, 0.7838], ["Si", 0.6742, 0.8625, 0.6539], ["N", 0.6238, 0.5293, 0.8721], ["Si", 0.5649, 0.2064, 0.833], ["O", 0.188, 0.549, 0.9218], ["O", 0.4463, 0.6174, 0.7365], ["O", 0.8921, 0.5162, 0.6697], ["O", 0.9791, 0.7839, 0.904], ["N", 0.0351, 0.7992, 0.6609]]}, "definitions": "The barrier for holes is the channel's valence edge less the insulator's, and that for electrons is the insulator's conduction edge less the channel's. By our own rule, the glass's valence edge passes over one filled level for every 20 anions, which in oxides usually puts it 0.2 to 0.7 eV under the highest, and with nitrogen can put it further. Its conduction edge passes over up to as many empty levels that are spread over fewer than ten atoms.", "run_times": ["r²SCAN and HSE06 on the channel's crystal (8 atoms): 8 s on 16 vCPUs (Intel Xeon).", "melt, quench and vibrations of the glass with PET-MAD, 6 runs (118 atoms): 1,770 to 1,941 s each on 4 vCPUs (Intel Xeon).", "r²SCAN relaxation of the glass in the DFT code, 6 runs (118 atoms): 139 to 835 s each on 16 vCPUs (AMD EPYC).", "levels of the glass in the DFT code, once with HSE06 and twice with dielectric-dependent PBE0, 6 runs (118 atoms): 294 to 612 s each on 16 vCPUs (AMD EPYC).", "melt and quench of the insulator on the channel with PET-MAD, 10 runs (292 atoms): 551 to 3,168 s each on 16 vCPUs (AMD EPYC, Intel Xeon).", "r²SCAN relaxation of the stack in the DFT code, 10 runs (388 atoms): 219 to 612 s each on 16 vCPUs (Intel Xeon)."]}